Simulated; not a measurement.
{"formula": "SrAgZn2", "space_group": "Pmn2_1", "property": "electric field gradients and quadrupole couplings", "method": {"name": "r²SCAN", "program": "dft", "known_error": "In our tests on 74 crystals, 83 quadrupole couplings of various elements lay typically 10% from the measured ones, and within 25% four times in five, though small ones can be far off."}, "notes": ["The gradients are for atoms at rest. Vzz is the tensor's principal value of largest size. A coupling is the size of eQVzz/h, for the isotope's tabulated quadrupole moment Q (Stone, IAEA, INDC(NDS)-0833, 2021). A site's number counts its element's sites in the structure's order."], "caution": "Some of these results are doubtful; see the notes after them.", "values": {"sites": {"Sr": {"Vzz_1e21_V_per_m2": -1.96, "asymmetry": 0.65, "isotope": "87Sr", "quadrupole_coupling_size_MHz": 14.5, "highest_NQR_line_MHz": 2.33}, "Ag": {"Vzz_1e21_V_per_m2": 9.45, "asymmetry": 0.48}, "Zn1": {"Vzz_1e21_V_per_m2": 3.33, "asymmetry": 0.28, "Vzz_axis": "at 83° to its shortest bond (to Zn)", "isotope": "67Zn", "quadrupole_coupling_size_MHz": 9.82, "highest_NQR_line_MHz": 2.9}, "Zn2": {"Vzz_1e21_V_per_m2": 4.83, "asymmetry": 0.54, "Vzz_axis": "at 79° to its shortest bond (to Zn)", "isotope": "67Zn", "quadrupole_coupling_size_MHz": 14.2, "highest_NQR_line_MHz": 4.06}}}, "structure": {"cell": {"a": 4.48, "b": 6.157, "c": 6.685}, "sites": [["Sr", "2a", 0, 0.1119, 0], ["Ag", "2a", 0, 0.6121, 0.2054], ["Zn", "2a", 0, 0.3174, 0.4987], ["Zn", "2a", 0, 0.6148, 0.7947]], "relaxed_in": "r²SCAN", "starting_structure": "a calculated one from the Open Quantum Materials Database"}, "ground_state": {"method": "r²SCAN", "program": "dft", "energy_above_hull_meV_per_atom": 54, "magnetic_order": "none"}, "notes_on_the_results": {"notes": ["At Sr and Ag, a coarser mesh of k-points may change the gradient by up to a quarter, or by 0.04 × 10²¹ V/m² where it is small."]}, "run_times": {"this_property": ["r²SCAN single point with electric field gradients, 2 runs (8 atoms): 12 s (980 k-points) and 22 s (2,106 k-points) on 16 vCPUs (AMD EPYC)."]}}